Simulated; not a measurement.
{"formula": "Y2Ir4ZnGa3", "space_group": "P-4m2", "property": "Mössbauer parameters", "of": {"nucleus": "193Ir"}, "method": {"name": "r²SCAN", "program": "dft", "known_error": "These runs use's own PAW data, which differ from the ground state's."}, "notes": ["Spin–orbit coupling is left out, which can move the gradients at and beside Ir. In our tests it moved some heavy elements' by next to nothing, and Bi's in Bi₂Se₃ by over half."], "structure": {"cell": {"a": 4.196, "c": 10.135}, "sites": [["Y", "2g", 0, 0.5, 0.2373], ["Ir", "1a", 0, 0, 0], ["Ir", "1b", 0.5, 0.5, 0], ["Ir", "2g", 0, 0.5, 0.6339], ["Zn", "1c", 0.5, 0.5, 0.5], ["Ga", "1d", 0, 0, 0.5], ["Ga", "2g", 0, 0.5, 0.8724]], "relaxed_in": "r²SCAN", "starting_structure": "a calculated one from the Alexandria database"}, "values": {"sites": {"Ir1": {"isomer_shift_mm_per_s": -0.09, "quadrupole_splitting_mm_per_s": 4.61, "Vzz_1e21_V_per_m2": 29.9, "asymmetry": 0, "Vzz_axis": "along c"}, "Ir2": {"isomer_shift_mm_per_s": -0.08, "quadrupole_splitting_mm_per_s": 4.71, "Vzz_1e21_V_per_m2": 30.5, "asymmetry": 0, "Vzz_axis": "along c"}, "Ir3": {"isomer_shift_mm_per_s": 1.07, "quadrupole_splitting_mm_per_s": -1.62, "Vzz_1e21_V_per_m2": -10.4, "asymmetry": 0.21, "Vzz_axis": "along c (towards a neighbouring Ga)"}}, "mean_isomer_shift_mm_per_s": 0.49}, "ground_state": {"method": "r²SCAN", "program": "dft", "energy_above_hull_meV_per_atom": 23, "magnetic_order": "none"}, "notes_on_the_results": {"notes": ["The parameters are for atoms at rest. Velocities are for the γ ray of 73 keV. The splitting has the sign of eQVzz, for the ground level's tabulated quadrupole moment Q of +751 mb (Stone, IAEA, INDC(NDS)-0833, 2021). A site's number counts its element's sites in the structure's order.", "By Löwdin's projections in the DFT code, Ir1's d orbitals hold 8.12 electrons, and dxy + dx²−y² − (dxz + dyz)/2 − dz² is −0.13, with z along the axis of Vzz; Ir2's d orbitals hold 8.13 electrons, and dxy + dx²−y² − (dxz + dyz)/2 − dz² is −0.14, with z along the axis of Vzz; Ir3's d orbitals hold 8.34 electrons, and dxy + dx²−y² − (dxz + dyz)/2 − dz² is +0.05, with z along the axis of Vzz. These counts move charge from anions to cations, so they compare only between sites with like neighbours, and to about 0.03 electron. A positive imbalance makes Vzz more positive, but uneven p orbitals, which aren't counted, often outweigh it.", "The isomer shift is against Ir metal, from the density at the nucleus by a straight line that is fitted to the measured shifts of 7 sites. So few sites make the known error itself unsure, and five of them are complex ions, which we calculated in salts of our own choice."]}, "run_times": {"this_property": ["r²SCAN single point with electric field gradients (10 atoms, 2,250 k-points): 3.4 min on 4 vCPUs (Intel Xeon).", "r²SCAN single point with electric field gradients on a coarser k-mesh as a check (10 atoms, 1,024 k-points): 86 s on 4 vCPUs (Intel Xeon).", "r²SCAN single point (10 atoms, 486 k-points): 39 s on 4 vCPUs (AMD EPYC).", "Together these used 22 vCPU-minutes."]}}